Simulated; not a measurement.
{"formula": "NpO2(SO4)", "space_group": "P2_1/c", "property": "magnetic ground state among collinear orders", "method": {"name": "r²SCAN", "program": "dft", "known_error": "On compounds of Ce, Yb and the actinides in our tests, it told rightly whether a magnet has a net moment or is an antiferromagnet in 29 of 41, and gave moments to 30 of 43 that have no magnetic order."}, "notes": ["The moments are spins alone, and a site's is that within a sphere whose radius is about 0.4 of its atom's shortest bond.", "A label such as O1 counts that element's sites, in the structure's order.", "The values with spin–orbit coupling rest on a further run, with no atom moved and the spins started along c. All the others leave it out. A small change in an actinide's spin doesn't show that the coupling matters little.", "A partly filled 5f shell has several states in r²SCAN, and a calculation can end in one that is up to 0.1 eV per atom above the lowest, with another gap and another ranking of the magnetic orders.", "The moments on neptunium are the spins alone, without the orbital moment, which opposes the spin and is usually as large or larger. The real moments on neptunium, and their order, may be quite different, or they may vanish.", "r²SCAN puts the filled 5f levels of neptunium too high and the empty ones too low, so the real gap may be much wider than r²SCAN's, as it was by 1.5 to 2 eV in our tests of three dioxides.", "With spin–orbit coupling a gap in r²SCAN is usually too narrow, so it needn't be nearer the real one than the gap without."], "caution": "Some of these results are doubtful; see the notes after them.", "structure": {"cell": {"a": 6.753, "b": 5.831, "c": 12.816, "beta": 102.67}, "sites": [["Np", "4e", 0.1854, 0.2334, 0.3371], ["S", "4e", 0.2792, 0.5404, 0.1044], ["O", "4e", 0.1048, 0.5321, 0.7736], ["O", "4e", 0.1097, 0.7053, 0.0951], ["O", "4e", 0.2577, 0.4947, 0.3983], ["O", "4e", 0.2472, 0.1577, 0.6703], ["O", "4e", 0.2884, 0.0413, 0.4968], ["O", "4e", 0.4703, 0.6562, 0.1529]], "relaxed_in": "r²SCAN", "starting_structure": "a guess, made by putting other elements into another crystal's structure, and relaxing or resizing it with learned potentials"}, "values": {"magnetic_order": "ferromagnetic", "kind_of_order_is_decided_in_this_method": false, "net_moment_μB_per_formula_unit": 1.0, "magnetisation_T": 0.095, "site_moments_μB": {"Np": 0.77, "O1": -0.04, "O3": -0.04}, "with_spin_orbit": {"sizes_of_spin_moments_μB": {"Np": 0.7}, "net_spin_moment_μB_per_formula_unit": 0.91}, "without_it_on_the_same_k_points": {"sizes_of_spin_moments_μB": {"Np": 0.77}, "net_spin_moment_μB_per_formula_unit": 1.0}, "list_of_orders": [{"order": "spins opposed in none of the Np–Np pairs at 4.16 Å, all at 5.93 Å and 1/3 at 5.98 Å", "energy_meV_per_magnetic_atom": 0.0}, {"order": "parallel spins", "energy_meV_per_magnetic_atom": 0}, {"order": "spins opposed in none of the Np–Np pairs at 4.16 Å, all at 5.93 Å and 2/3 at 5.98 Å", "energy_meV_per_magnetic_atom": 0.0}, {"order": "spins opposed in none of the Np–Np pairs at 4.16 Å, none at 5.93 Å and all at 5.98 Å", "energy_meV_per_magnetic_atom": 0.1}, {"order": "spins opposed in all of the Np–Np pairs at 4.16 Å, all at 5.93 Å and all at 5.98 Å", "energy_meV_per_magnetic_atom": 0.4}]}, "ground_state": {"method": "r²SCAN", "program": "dft", "energy_above_hull_meV_per_atom": 0}, "notes_on_the_results": {"notes": ["By their coarse meshes of k-points, the list's energies can be several meV off.", "The lowest orders that were compared lie within 1 meV per magnetic atom of each other, so in this method the crystal would order only below about 10 K, if at all, unless other pairs of spins couple more strongly.", "The magnetic order is undecided, since the lowest states are too close to rank with confidence. One of them has opposed spins and no net moment, and the values are for another.", "This is the lowest state found from 14 collinear starts. The list's distances and energies, per Np, are from rougher runs with fewer k-points, on the structure relaxed from parallel spins. With the full k-points, and relaxed only where that promised a gain, the best other state lies within 0.1 meV per Np of it. The list leaves out further states, from +0.2 up."]}}